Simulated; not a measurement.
{"formula": "V2Fe", "space_group": "P-3m1", "property": "magnetic ground state among collinear orders", "method": {"name": "r²SCAN", "program": "dft", "known_error": "On metals of V to Ni other than oxides and halides in our tests, it told rightly whether a magnet has a net moment or is an antiferromagnet in 82 of 96, made strong magnets' net moments 14% too large on average, and gave moments to 13 of 22 that have no magnetic order. Its competing phases and elements may have used any of our builds. Put on one zero, their energies agreed within 0.13 meV per atom in nine of ten, but about one magnetic run in fifty ended in another state."}, "notes": ["The moments are spins alone, and a site's is that within a sphere whose radius is about 0.4 of its atom's shortest bond.", "A label such as V1 counts that element's sites, in the structure's order.", "The polarisation is averaged over about 0.1 eV.", "Moments that are too large can reverse the polarisation's sign, as they do in iron.", "r²SCAN puts the magnetic metals Cr, Fe and Co too low in energy beside many of their compounds, so one that has been made can seem unstable, most of all where that element is among its competing phases.", "In our tests r²SCAN made most magnetic metals' net moments too large, a few by over half. A weak moment can be several times too large, and even a large one may not be real."], "caution": "Some of these results are doubtful; see the notes after them.", "values": {"magnetic_order": "ferrimagnetic", "kind_of_order_is_decided_in_this_method": true, "net_moment_μB_per_formula_unit": 0.59, "magnetisation_T": 0.18, "site_moments_μB": {"V1": 1.08, "V2": -1.34, "V3": -1.1, "Fe": 2.23}, "spin_polarisation_at_fermi_level_percent": 36, "list_of_orders": [{"order": "the ground state's order (spins opposed in all of the V1–V2 pairs at 2.54 Å and all of the Fe–V3 pairs at 2.54 Å)", "energy_meV_per_magnetic_atom": 0}, {"order": "spins opposed in all of the V1–V2 pairs at 2.54 Å and 3/5 of the Fe–V3 pairs at 2.54 Å (0.3 μB on V and 1.4 μB on Fe)", "energy_meV_per_magnetic_atom": 72}, {"order": "no moments", "energy_meV_per_magnetic_atom": 77}]}, "structure": {"cell": {"a": 4.167, "c": 5.085}, "sites": [["V", "1a", 0, 0, 0], ["V", "1b", 0, 0, 0.5], ["V", "2d", "1/3", "2/3", 0.1672], ["Fe", "2d", "1/3", "2/3", 0.6689]], "relaxed_in": "r²SCAN", "starting_structure": "a calculated one from the Open Quantum Materials Database"}, "ground_state": {"method": "r²SCAN", "program": "dft", "energy_above_hull_meV_per_atom": 24}, "notes_on_the_results": {"notes": ["By their coarse meshes of k-points, the list's energies can be several meV off.", "Spins are opposed in all of the V1–V2 pairs at 2.54 Å and in all of the Fe–V3 pairs at 2.54 Å.", "This is the lowest state found from 34 collinear starts. The list's distances and energies, per V or Fe atom, are from rougher runs with fewer k-points, on the structure relaxed from parallel spins. Some spins of a parallel start turned over by themselves, so there is no relaxed parallel state to compare with."]}}